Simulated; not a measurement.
{"property": "how strain changes a point defect's energies", "host": "θ-phase CuAl2", "formula": "CuAl2", "defect": "Si on a site of Cu", "symbol": "Si_Cu", "method": "Plane-wave PAW DFT, in a supercell of 96 sites with 6×6×6 k-points, Methfessel–Paxton smearing of 0.2 eV and the defect's own symmetry, at 0 K and without vibrations, dispersion or spin–orbit coupling. It started on that site and was rattled and relaxed, and no other site was searched. PBEsol relaxed the atoms to 0.005 eV/Å without strain, and to 0.01 at each strain of the series. r²SCAN and RPBE each moved the atoms again, without strain. Each method has its own lattice and elastic constants, and its cutoff's middle is 390 eV in PBEsol, 450 eV in r²SCAN and 390 eV in RPBE. Each relaxed cell was searched for lower electronic states of that symmetry. A strained one starts from the unstrained structure and magnetic order, so another form may come lower under strain. Dipoles come from the stress less the perfect supercell's, averaged over the defect's own symmetry.", "known_error": "On about 4×4×4 k-points the main method (PBEsol, or RPBE in Fe, Co and Ni) missed 63 measured volumes of solutes and vacancies in elemental metals by just over 25% of their mean size on average, with every clear sign right, which narrowly fails a mark that was set beforehand. It was worst in iron and for both vacancies that were checked, whose contractions came out about twice the measured ones. No compound was checked. The series' departures from straight lines depend on the k-mesh, and are unsure.", "definitions": "Strain and stress are positive in tension. The conventional cell's a lies along x and its b in the plane of x and y, and tensors are listed as xx, yy, zz, yz, xz and xy. The elastic dipole is minus the formation energy's slope in the strain, with the atoms' chemical potentials fixed. The relaxation volume is that energy's slope in the pressure, where 1 Å³ is 6.24 meV/GPa. It's the crystal's change of volume at a fixed number of sites. An atom's listed neighbours are only its nearest, and may leave out bonds that are over about a tenth longer. Under biaxial strain the crystal is a film on the named plane with a free face, and under uniaxial stress a bar along the named direction with free sides, both by linear elasticity.", "notes": ["In this host the slopes under biaxial strain or uniaxial stress may depend on the k-mesh. In three of eight repeats on a finer k-mesh in non-cubic metals, a single defect's slope under biaxial strain or uniaxial stress moved by 12 to 17%, while its volume held."], "host_crystal": {"space_group": "I4/mcm", "a_b_c_Å": {"PBEsol": [5.999, 5.999, 4.818], "r²SCAN": [6.001, 6.001, 4.8], "RPBE": [6.107, 6.107, 4.913]}, "volume_per_atom_Å3": {"PBEsol": 14.45, "r²SCAN": 14.4, "RPBE": 15.27}, "bulk_modulus_GPa": {"PBEsol": 109, "r²SCAN": 114, "RPBE": 94}, "elastic_constants_in_PBEsol_GPa": {"C11": 186, "C12": 78, "C13": 65, "C33": 194, "C44": 33, "C66": 54}}, "structure_in_PBEsol": {"point_group_within_0.04_Å": "422", "in_words": "One Si has 2 Cu at 2.37 Å and 8 Al at 2.64 Å, and lies on a site of Cu, which in the perfect crystal has 10 neighbours at a mean 2.53 Å.", "nearest_atoms_Å": ["Si 0.00 0.00 0.00", "Cu 0.00 0.00 2.37", "Cu 0.00 0.00 -2.37", "Al 2.12 -0.98 1.24", "Al 2.12 0.98 -1.24", "Al 0.98 2.12 1.24", "Al -2.12 0.98 1.24", "Al -0.98 -2.12 1.24", "Al 0.98 -2.12 -1.24", "Al -0.98 2.12 -1.24", "Al -2.12 -0.98 -1.24"]}, "Bader_charges_and_volumes_in_PBEsol": "Si -1.82 e and 22.8 Å³; the perfect host's Al +0.90 e and 11.9 Å³; the perfect host's Cu -1.81 e and 19.5 Å³", "elastic_dipole_eV": {"PBEsol": [1.9, 1.9, 4.6, 0.0, 0.0, 0.0], "r²SCAN": [1.8, 1.8, 4.9, 0.0, 0.0, 0.0], "RPBE": [1.3, 1.3, 3.6, 0.0, 0.0, 0.0]}, "relaxation_volume_Å3": {"PBEsol": 4.2, "r²SCAN": 4.0, "RPBE": 3.6}, "slopes_of_the_formation_energy": {"meV_per_%_of_biaxial_strain": {"(0 0 1)": {"PBEsol": -8, "r²SCAN": -3, "RPBE": -3}}, "meV_per_%_of_strain_under_uniaxial_stress": {"[1 0 0]": {"PBEsol": -3, "r²SCAN": -1, "RPBE": -1}}}, "agreement_of_the_methods": "Each of the defect's volumes and slopes has 3 methods. Of the 1 that aren't close to zero, they agree on every sign, and their range is a median 15% of the largest size.", "series_in_PBEsol": {"hydrostatic_pressure": {"volume_change_%": [-1.5, 0.0, 1.5], "pressure_GPa": [1.69, 0.0, -1.58], "defect": {"change_in_formation_energy_meV": [44, 0, -42], "mean_distance_from_Si_to_its_2_nearest_Cu_Å": [2.359, 2.37, 2.383]}}, "biaxial_strain_on_(0 0 1)": {"strain_%": [-2.0, -1.0, 0.0, 1.0, 2.0], "stress_GPa": [-4.53, -2.26, 0.0, 2.13, 4.16], "volume_change_per_unit_strain": 1.33, "defect": {"change_in_formation_energy_meV": [76, 24, 0, -2, -9], "mean_distance_from_Si_to_its_2_nearest_Cu_Å": [2.407, 2.389, 2.37, 2.352, 2.332]}}, "uniaxial_stress_along_[1 0 0]": {"strain_%": [-1.0, 0.0, 1.0], "stress_GPa": [-1.43, 0.0, 1.45], "volume_change_per_unit_strain": 0.44, "defect": {"change_in_formation_energy_meV": [8, 0, 2], "mean_distance_from_Si_to_its_2_nearest_Cu_Å": [2.377, 2.37, 2.365]}}}, "run_times": ["PBEsol relaxation, in the DFT code (96 atoms): 11 s on 32 vCPUs (AMD EPYC).", "PBEsol relaxation and search for lower states of the perfect supercell, in the DFT code (96 atoms): 37 s on 32 vCPUs (AMD EPYC).", "PBEsol relaxation and search for lower states, in the DFT code (96 atoms): 79 s on 32 vCPUs (AMD EPYC).", "PBEsol relaxations and searches for lower states under strain of the perfect supercell, in the DFT code, 3 runs (96 atoms): 70 to 139 s each on 32 vCPUs (AMD EPYC).", "PBEsol relaxations and searches for lower states under strain, in the DFT code, 3 runs (96 atoms): 185 to 310 s each on 32 vCPUs (AMD EPYC).", "r²SCAN relaxation and search for lower states of the perfect supercell, in the DFT code (96 atoms): 51 s on 32 vCPUs (AMD EPYC).", "r²SCAN relaxation and search for lower states, in the DFT code (96 atoms): 135 s on 32 vCPUs (AMD EPYC).", "RPBE relaxation and search for lower states of the perfect supercell, in the DFT code (96 atoms): 33 s on 32 vCPUs (AMD EPYC).", "RPBE relaxation and search for lower states, in the DFT code (96 atoms): 82 s on 32 vCPUs (AMD EPYC)."]}